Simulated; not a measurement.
{"formula": "LaNi4Al", "space_group": "P-6m2", "property": "optical response and colour of a metal", "method": {"name": "r²SCAN", "program": "dft", "known_error": "In our tests on 21 metals, its reflectance near 633 nm missed the measured one by 4 percentage points in the median, but by 19 to 28 in copper, TiN and AuAl₂, and in an earlier test by 38 in VN."}, "notes": ["The spectrum is that of independent particles, without local fields or spin–orbit coupling. The free electrons' damping isn't calculated, but taken as 0.1 eV. The transitions between bands are smeared by 0.1 eV, and their lifetimes, which would smooth peaks and dips, are left out.", "A reflectance is a flat surface's at normal incidence, and the colour is that of its mirror reflection in daylight. They and ε are means over polarisations. The film is free-standing and has that mean ε, and the sunlight is AM1.5G. The sphere is far smaller than the wavelength, and a value for a range is a mean over photon energy. The dip is the lowest clear local minimum from 390 to 750 nm, and its place is only rough.", "r²SCAN misplaces the f levels of La, so the transitions from or to them are unreliable.", "The lowest plasmon is taken as the first energy at which ε₁ rises through zero with an ε₂ under 2, or under 5 if that zero is sharp. The strongest peak of energy loss can lie far higher. Over 8 eV ε₁ often grazes zero, so the plasmon can be many eV wide, and another zero could have counted. Its energy hasn't been tested against measurement."], "values": {"unscreened_plasma_energy_of_free_electrons_eV": 3.51, "least_unscreened_plasma_energy_over_polarisations_eV": 2.83, "polarisation_of_plasmon_and_onset": "along c", "lowest_plasmon_eV": 12.46, "interband_onset_eV": null, "reflectance_percent": {"450 nm": 50, "550 nm": 58, "633 nm": 61, "650 nm": 61}, "permittivity_at_633_nm": {"ε1": -5.6, "ε2": 20}, "dip_in_reflectance": {"wavelength_nm": 400, "reflectance_percent": 47}, "interband_ε2": {"0.5 eV": 72, "0.75 eV": 64, "1 eV": 45, "1.25 eV": 32, "1.5 eV": 31, "2 eV": 20, "3 eV": 12, "5 eV": 7.1}, "plasmonic_quality_−ε1/ε2_at_633_nm": 0.28, "colour_CIELAB": {"L*": 81, "a*": 1, "b*": 7, "C*": 7}, "sunlight_absorbed_by_an_opaque_piece_percent": 38, "daylight_through_a_10_nm_film_percent": 25, "width_of_hyperbolic_range_eV": 0.0, "absorption_of_a_small_sphere_in_water_um2_per_um3": {"400 to 700 nm": 18, "700 to 1350 nm": 4.2}, "mean_interband_ε2_from_800_to_2500_nm": 48}, "structure": {"cell": {"a": 5.158, "c": 3.836}, "sites": [["La", "1a", 0, 0, 0], ["Ni", "1c", "1/3", "2/3", 0], ["Ni", "3k", 0.497, 0.503, 0.5], ["Al", "1e", "2/3", "1/3", 0]], "relaxed_in": "r²SCAN", "starting_structure": "a calculated one from the Alexandria database"}, "ground_state": {"method": "r²SCAN", "program": "dft", "energy_above_hull_meV_per_atom": 53, "magnetic_order": "none"}, "notes_on_the_results": {"notes": ["The free electrons' plasma energy is 3.51 eV (2.8 across c and 4.6 along c). The plasmon is given for light polarised along c, where the crystal conducts best. That polarisation's ε₁ first rises through zero at 2.86 eV, but with an ε₂ of 12 that is too damped to count as a plasmon. The lowest zero that is sharp, or has little loss, is the plasmon at 12.46 eV.", "For light polarised along c, the ε₂ of the transitions between bands is already over 1 at 0.3 eV, the lowest energy that is looked at, so no onset is given. A clear window, in which it stays under 1 just above the plasmon, is looked for only where the plasmon lies under 5 eV.", "At 633 nm, depending on the polarisation, it reflects 58% across c and 66% along c, a contrast of 8 points.", "The absorption of a small sphere of it in water has no strong, clear peak between 0.5 and 5 eV, but rises to 77 μm² per μm³ by 5 eV. The sphere's plasmon needs ε₁ near −3.5 and a small ε₂.", "From 7.41 eV to 8 eV, the highest that is looked at, ε₁ is negative for one polarisation and positive for another, and that is the widest of several such stretches. But to count as hyperbolic it has to be larger in size than ε₂ in both, and no such range is 0.05 eV wide. Within that stretch it comes nearest at 7.99 eV, where ε is −0.55 + 3.5i across c and 0.44 + 2.9i along c.", "The remaining notes are on the crystal's structure and ground state.", "The crystal lies 53 meV per atom above another structure of this formula, one from the Materials Project in space group Cmmm."]}, "run_times": {"this_property": ["r²SCAN single point with independent-particle optics (6 atoms, 891 k-points, 105 bands, k·p interpolation between the k-points): 1.7 min on 4 vCPUs (Intel Xeon)."]}}